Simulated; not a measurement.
{"formula": "W3Fe", "space_group": "Cmmm", "property": "Bader charges", "method": {"name": "r²SCAN, with Bader's analysis of the density", "program": "our DFT code", "known_error": "In our tests on over 100 crystals, our DFT code's and VASP's mean charges of an element differed by 0.01 e in the median, and by about 0.3 e at most, in perchlorates, where our DFT code's match a calculation with all the electrons."}, "notes": ["A Bader charge is not an oxidation state: in a salt it's usually smaller, and in an alloy it also counts how the atoms share the space.", "Our own script averages the atoms' charges, and gives any maximum of the density on a bond between two like atoms of a non-metal or metalloid to those atoms.", "Electrons between the atoms, as in an electride, count as an atom's unless the density has a maximum there.", "The values leave out spin–orbit coupling.", "The remaining notes are on the crystal's structure and ground state.", "r²SCAN puts the magnetic metals Cr, Fe and Co too low in energy beside many of their compounds, so one that has been made can seem unstable, most of all where that element is among its competing phases.", "r²SCAN can give a metal moments that are too large, or that the real one lacks, and can choose the wrong order."], "values": {"mean_charges_e": {"W": 0.01, "Fe": -0.03}, "mean_basin_volumes_Å3": {"W": 15.8, "Fe": 12.3}}, "structure": {"cell": {"a": 3.154, "b": 4.376, "c": 8.667}, "sites": [["W", "2a", 0, 0, 0], ["W", "4l", 0, 0.5, 0.2606], ["Fe", "2d", 0, 0, 0.5]], "relaxed_in": "r²SCAN", "starting_structure": "a calculated one from the Alexandria database"}, "ground_state": {"method": "r²SCAN", "program": "our DFT code", "energy_above_hull_meV_per_atom": 110, "magnetic_order": "antiferromagnetic"}, "run_times": {"this_property": ["Our DFT code, r²SCAN single point with Bader charges (8 atoms, 1,764 k-points, spin-polarised): 67 s on 16 vCPUs (Intel Xeon)."]}}